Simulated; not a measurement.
{"formula": "Ce2GeCl2", "space_group": "P-3m1", "property": "electric field gradients and quadrupole couplings", "method": {"name": "r²SCAN+rVV10", "program": "dft", "known_error": "In our tests on 74 crystals, none a known magnet or with a U, 83 quadrupole couplings lay typically 10% from the measured ones, but small ones can be far off, and in four salts with nearly degenerate d orbitals Fe's Mössbauer splittings were mostly 1.6 to 3 times too large."}, "notes": ["The gradients are for atoms at rest. Vzz is the tensor's principal value of largest size. A coupling is the size of eQVzz/h, for the isotope's tabulated quadrupole moment Q (Stone, IAEA, INDC(NDS)-0833, 2021).", "Spin–orbit coupling is left out, which can move the gradients at and beside Ce. In our tests it moved some heavy elements' by next to nothing, and Bi's in Bi₂Se₃ by over half.", "The gradients are those of the magnetic state, whose order, uneven filling of the orbitals or slight distortion can give a site a gradient or an asymmetry that the structure's symmetry forbids. Where it makes a site's atoms differ, the largest is given. An NQR line leaves out the hyperfine field of that order, which would split it.", "The remaining notes are on the crystal's structure and ground state.", "r²SCAN leaves the 4f electron of trivalent Ce at the Fermi level, which can make an insulator a metal. A partly filled 4f shell has several states in r²SCAN, and a calculation can end in one that is up to 0.1 eV per atom above the lowest.", "Beside the open 4f shell of trivalent Ce, Eu or Yb, the gap in r²SCAN+rVV10 usually opens at the 4f levels, and was 4 to 8 times too narrow in our tests on five oxides.", "r²SCAN+rVV10 can choose the wrong magnetic order, or give one to a crystal that really has none."], "caution": "The crystal's structure or ground state is in some doubt; see the notes after the results.", "values": {"sites": {"Ce": {"Vzz_1e21_V_per_m2": null}, "Ge": {"Vzz_1e21_V_per_m2": -0.86, "asymmetry": 0.0, "isotope": "73Ge", "quadrupole_coupling_size_MHz": 4.07, "highest_NQR_line_MHz": 0.678}, "Cl": {"Vzz_1e21_V_per_m2": -1.42, "asymmetry": 0.0, "Vzz_axis": "along c", "isotope": "35Cl", "quadrupole_coupling_size_MHz": 2.8, "highest_NQR_line_MHz": 1.4}}}, "structure": {"cell": {"a": 4.352, "c": 8.748}, "sites": [["Ce", "2d", "1/3", "2/3", 0.1932], ["Ge", "1a", 0, 0, 0], ["Cl", "2d", "1/3", "2/3", 0.6379]], "relaxed_in": "r²SCAN+rVV10", "starting_structure": "a calculated one, made by putting other elements into a structure from the Materials Project or the Crystallography Open Database and relaxing it with the learned potential PET-OMat"}, "ground_state": {"method": "r²SCAN+rVV10", "program": "dft", "energy_above_hull_meV_per_atom": 0, "magnetic_order": "ferromagnetic", "kind_of_order_is_decided_in_this_method": false}, "notes_on_the_results": {"notes": ["In 10²¹ V/m², Vzz comes out as +4.56 (asymmetry 0.00) at Ce. That isn't given as a value, since the f shell may be partly filled, and this calculation can't be relied on for which of its orbitals are filled.", "The remaining notes are on the crystal's structure and ground state.", "The magnetic order is undecided, since the states that were compared may fill their orbitals differently."]}, "run_times": {"this_property": ["r²SCAN+rVV10 single point with electric field gradients, 2 runs (5 atoms, 864 k-points, spin-polarised): 73 to 88 s each on 16 vCPUs (Intel Xeon).", "r²SCAN+rVV10 single point (5 atoms, 864 k-points, spin-polarised): 80 s on 16 vCPUs (Intel Xeon).", "Together these used 64 vCPU-minutes."]}}